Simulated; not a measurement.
{"formula": "BiRhTeO6", "space_group": "P-31c", "property": "quasiparticle band gap", "method": {"name": "G₀W₀ from r²SCAN with the DFT code's correction for the incomplete basis, without phonons or spin–orbit coupling, but for the values that name the coupling", "program": "The DFT code, with the basis correction from", "known_error": "In our tests on 13 compounds of Ru, Pd, Os, Ir or Pt, G₀W₀ from r²SCAN with the basis correction and the self-energy's diagonal alone missed 8 measured band gaps by 0.1 eV on average (by 13% in the median) and by 0.3 at worst, and was too wide in 5 and too narrow in 3. It lay from 0.12 eV below to 0.54 eV above the 5 measured optical gaps, which excitons can lower, and differed from them by 10% in the median. Spin–orbit coupling was included in those tests. No compound of Rh was in those tests. No compound in those tests contains O, or has a measured gap over 2 eV, so the error may be larger here. In our tests on nine simple compounds of Tl, Pb or Bi, with an extrapolated basis, G₀W₀ from r²SCAN was 0.3 eV too wide on average with spin–orbit coupling."}, "notes": ["For the gap with spin–orbit coupling, each band edge is moved as the coupling moves it in r²SCAN.", "Excitons absorb light below this gap: by some tens of meV in a covalent semiconductor, by up to several tenths of an eV in an oxide, and by 1 to 4 eV where molecular ions or separate groups, such as NO₂⁻ or VO₄³⁻, hold them.", "Coordinates of k are in the reciprocal axes of the conventional cell."], "values": {"band_gap_eV": 2.54, "gap_type": "indirect", "valence_top_at": "near k = (0.65, −0.33, 0.2)", "conduction_bottom_at": "M", "least_direct_gap_eV": 2.63, "least_direct_gap_at": "M", "numerical_error_eV": 0.25, "quasiparticle_weight_at_valence_top": 0.74, "quasiparticle_weight_at_conduction_bottom": 0.79, "gap_between_the_same_states_in_r²SCAN_eV": 1.4, "gap_between_the_same_states_with_bare_exchange_eV": null, "band_gap_with_spin_orbit_eV": 2.36, "least_direct_gap_with_spin_orbit_eV": 2.43}, "structure": {"cell": {"a": 5.24, "c": 9.946}, "sites": [["Bi", "2b", 0, 0, 0], ["Rh", "2c", "1/3", "2/3", 0.25], ["Te", "2d", "2/3", "1/3", 0.25], ["O", "12i", 0.012, 0.3706, 0.6414]], "relaxed_in": "r²SCAN", "starting_structure": "a calculated one from the Alexandria database"}, "ground_state": {"method": "r²SCAN", "program": "dft", "energy_above_hull_meV_per_atom": 0, "band_gap_eV": 1.4, "band_gap_with_spin_orbit_eV": 1.22, "magnetic_order": "none"}, "notes_on_the_results": {"notes": ["On 75 k-points, with the screening and the empty bands cut off at 100 eV, G₀W₀'s gap is an unconverged 2.23 eV between the final edge states. Extrapolating the mesh, from 32 and 75 points, changes that by +0.01 eV. The DFT code's own correction for the incomplete basis, taken from two further runs on that finer mesh, one without it and one with it and with the program's own choice of bands and screening cutoff, changes it by +0.31 eV. An edge lies between the mesh's points, where the correction is interpolated. The numerical error is about ±0.25 eV, mostly from the basis. The basis's share of that error isn't measured for this crystal, but is taken as 40% of the correction, and at least 0.25 eV.", "An edge lies at a k-point that only the coarser mesh has, so the gap with bare exchange isn't given.", "The compact d levels of Rh converge very slowly with the basis in GW, so where they form a band edge, the gap rests on the DFT code's correction for that basis, and may be off by a few tenths of an eV. Its accuracy isn't established for Rh, where the error may be larger.", "As is usual, this G₀W₀ takes only the self-energy's diagonal, and linearises the quasiparticle equation. The weights Z are from the runs without the basis correction.", "The DFT code gives the quasiparticle levels and their correction for the basis, and our own scripts extrapolate them in k-points and interpolate them onto a denser mesh of k-points."]}, "run_times": {"this_property": ["G₀W₀@r²SCAN quasiparticle energies with their ground state, 2 runs (18 atoms, 621 bands, 100 eV screening cutoff): 18 s (32 k-points) and 27 s (75 k-points) on 16 vCPUs.", "r²SCAN single point with band energies, 2 runs (18 atoms, 48 k-points): 16 s (bands at 2 k-points) and 19 s (bands at 13 k-points) on 4 vCPUs (Intel Xeon).", "G₀W₀@r²SCAN quasiparticle energies without the basis correction, with their ground state (18 atoms, 75 k-points, 621 bands, 100 eV screening cutoff): 1.8 min on 4 vCPUs (Intel Xeon).", "G₀W₀@r²SCAN quasiparticle energies with the basis correction, with their ground state (18 atoms, 75 k-points, 410 bands, 100 eV screening cutoff): 2.1 min on 4 vCPUs (Intel Xeon).", "r²SCAN+SOC single point with band energies (18 atoms, 48 k-points, with a search for the band edges over many further k-points): 23 s on 16 vCPUs (Intel Xeon).", "Together these used 36 vCPU-minutes."]}}